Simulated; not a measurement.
{"formula": "CsMg2In2Cl7", "space_group": "R32", "property": "electric field gradients and quadrupole couplings", "method": {"name": "r²SCAN+rVV10", "program": "dft", "known_error": "In our tests on 74 crystals, 83 quadrupole couplings of various elements lay typically 10% from the measured ones, and within 25% four times in five, though small ones can be far off."}, "notes": ["The gradients are for atoms at rest. Vzz is the tensor's principal value of largest size. A coupling is the size of eQVzz/h, for the isotope's tabulated quadrupole moment Q (Stone, IAEA, INDC(NDS)-0833, 2021). A site's number counts its element's sites in the structure's order.", "Spin–orbit coupling is left out, which can move the gradients at and beside In. In our tests it moved some heavy elements' by next to nothing, and Bi's in Bi₂Se₃ by over half.", "The remaining notes are on the crystal's structure and ground state.", "The gap of a halide in r²SCAN+rVV10 is typically 25 to 35% too narrow, by our tests."], "caution": "Some of these results are doubtful; see the notes after them.", "structure": {"cell": {"a": 6.976, "c": 30.487}, "sites": [["Cs", "3a", 0, 0, 0], ["Mg", "6c", 0, 0, 0.4226], ["In", "6c", 0, 0, 0.2023], ["Cl", "3b", 0, 0, 0.5], ["Cl", "18f", 0.0135, 0.3989, 0.9315]], "relaxed_in": "r²SCAN+rVV10", "starting_structure": "a calculated one from the Alexandria database"}, "values": {"sites": {"Cs": {"Vzz_1e21_V_per_m2": -2.12, "asymmetry": 0.0, "isotope": "133Cs", "quadrupole_coupling_size_MHz": 0.176, "highest_NQR_line_MHz": 0.038}, "Mg": {"Vzz_1e21_V_per_m2": 1.17, "asymmetry": 0.0, "isotope": "25Mg", "quadrupole_coupling_size_MHz": 5.62, "highest_NQR_line_MHz": 1.69}, "In": {"Vzz_1e21_V_per_m2": -8.93, "asymmetry": 0.0, "isotope": "115In", "quadrupole_coupling_size_MHz": 167, "highest_NQR_line_MHz": 27.8}, "Cl1": {"Vzz_1e21_V_per_m2": 8.34, "asymmetry": 0.0, "Vzz_axis": "along c (towards a neighbouring Mg)", "isotope": "35Cl", "quadrupole_coupling_size_MHz": 16.5, "highest_NQR_line_MHz": 8.24}, "Cl2": {"Vzz_1e21_V_per_m2": -5.33, "asymmetry": 0.84, "Vzz_axis": "at 85° to its shortest bond (to Mg)", "isotope": "35Cl", "quadrupole_coupling_size_MHz": 10.5, "highest_NQR_line_MHz": 5.85}}}, "ground_state": {"method": "r²SCAN+rVV10", "program": "dft", "energy_above_hull_meV_per_atom": 120, "magnetic_order": "none"}, "notes_on_the_results": {"notes": ["By Löwdin's projections, Cl1's p orbital along the axis of Vzz holds 1.87 electrons, and the two across it 1.95 each on average; Cl2's p orbital along the axis of Vzz holds 1.94 electrons, and the two across it 1.84 each on average. These counts move charge from anions to cations, so they compare only between sites with like neighbours, and to about 0.03 electron. In our tests an imbalance of under 0.2 electron followed the gradient poorly.", "Where the asymmetry is near 1, Vzz's sign and axis say little."]}, "run_times": {"this_property": ["r²SCAN+rVV10 single point with electric field gradients (12 atoms, 108 k-points): 58 s on 4 vCPUs (Intel Xeon).", "r²SCAN+rVV10 single point (12 atoms, 108 k-points): 55 s on 4 vCPUs (Intel Xeon).", "Together these used 7.5 vCPU-minutes."]}}